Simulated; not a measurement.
{"formula": "Ba3Ag4In4", "space_group": "C2/m", "property": "optical response and colour of a metal", "method": {"name": "r²SCAN", "program": "dft", "known_error": "In our tests on 21 metals, its reflectance near 633 nm missed the measured one by 4 percentage points in the median, but by 19 to 28 in copper, TiN and AuAl₂, and in an earlier test by 38 in VN."}, "notes": ["The spectrum is that of independent particles, without local fields or spin–orbit coupling. The free electrons' damping isn't calculated, but taken as 0.1 eV. The transitions between bands are smeared by 0.1 eV, and their lifetimes, which would smooth peaks and dips, are left out.", "A reflectance is a flat surface's at normal incidence, and the colour is that of its mirror reflection in daylight. They and ε are means over polarisations. The film is free-standing and has that mean ε, and the sunlight is AM1.5G. The sphere is far smaller than the wavelength, and a value for a range is a mean over photon energy. The dip is the lowest clear local minimum from 390 to 750 nm, and its place is only rough.", "r²SCAN puts the filled d bands of Ag too high, so any transitions from them begin too low, in a true metal by some tenths of an eV.", "The lowest plasmon is taken as the first energy at which ε₁ rises through zero with an ε₂ under 2, or under 5 if that zero is sharp. The strongest peak of energy loss can lie far higher. Over 8 eV ε₁ often grazes zero, so the plasmon can be many eV wide, and another zero could have counted. Its energy hasn't been tested against measurement."], "structure": {"cell": {"a": 28.313, "b": 4.659, "c": 5.089, "beta": 96.78}, "sites": [["Ba", "2a", 0, 0, 0], ["Ba", "4i", 0.1502, 0, 0.6222], ["Ag", "4i", 0.2521, 0, 0.3323], ["Ag", "4i", 0.3993, 0, 0.93], ["In", "4i", 0.2953, 0, 0.8667], ["In", "4i", 0.4477, 0, 0.4652]], "relaxed_in": "r²SCAN", "starting_structure": "a calculated one from the Alexandria database"}, "values": {"unscreened_plasma_energy_of_free_electrons_eV": 3.42, "least_unscreened_plasma_energy_over_polarisations_eV": 2.52, "polarisation_of_plasmon_and_onset": "in the direction in which the crystal conducts best", "lowest_plasmon_eV": 8.92, "interband_onset_eV": null, "reflectance_percent": {"450 nm": 38, "550 nm": 57, "633 nm": 62, "650 nm": 63}, "permittivity_at_633_nm": {"ε1": -7.7, "ε2": 9.4}, "dip_in_reflectance": {"wavelength_nm": 430, "reflectance_percent": 37}, "interband_ε2": {"0.5 eV": 48, "0.75 eV": 44, "1 eV": 33, "1.25 eV": 27, "1.5 eV": 20, "2 eV": 9.0, "3 eV": 6.9, "5 eV": 4.4}, "plasmonic_quality_−ε1/ε2_at_633_nm": 0.82, "colour_CIELAB": {"L*": 80, "a*": -2, "b*": 18, "C*": 18}, "sunlight_absorbed_by_an_opaque_piece_percent": 39, "daylight_through_a_10_nm_film_percent": 46, "width_of_hyperbolic_range_eV": 0.0, "absorption_of_a_small_sphere_in_water_um2_per_um3": {"400 to 700 nm": 32, "700 to 1350 nm": 6.1}, "mean_interband_ε2_from_800_to_2500_nm": 34}, "ground_state": {"method": "r²SCAN", "program": "dft", "energy_above_hull_meV_per_atom": 55, "magnetic_order": "none"}, "notes_on_the_results": {"notes": ["The free electrons' plasma energy is 3.42 eV (4.0 along b, 3.5 at 18° from c and 2.5 at 12° from a). The plasmon is given for light polarised in the direction in which the crystal conducts best. That polarisation's ε₁ first rises through zero at 2.78 eV, but with an ε₂ of 5.9 that is too damped to count as a plasmon. The lowest zero that is sharp, or has little loss, is the plasmon at 8.92 eV.", "Up to 8 eV, the mean ε₂ of the transitions between bands has a local peak of 7.1 at 3.7 eV. For light polarised in the direction in which the crystal conducts best, the ε₂ of the transitions between bands is already over 1 at 0.3 eV, the lowest energy that is looked at, so no onset is given. A clear window, in which it stays under 1 just above the plasmon, is looked for only where the plasmon lies under 5 eV.", "At 633 nm, by axis, ε is −12 + 13i at 14° from a, −8.0 + 7.2i at 20° from c and −2.9 + 8.4i along b. Depending on the polarisation, the reflectance runs from 48 to 70%, a contrast of 22 points.", "The absorption of a small sphere of it in water has no strong, clear peak between 0.5 and 5 eV, but rises to 92 μm² per μm³ by 5 eV. The sphere's plasmon needs ε₁ near −3.5 and a small ε₂.", "From 2.60 eV to 3.57 eV, ε₁ is negative for one polarisation and positive for another, and that is the widest of several such stretches. But to count as hyperbolic it has to be larger in size than ε₂ in both, and no such range is 0.05 eV wide. Within that stretch it comes nearest at 2.76 eV, where ε is −3.0 + 5.9i at 16° from a and 1.2 + 6.5i at 23° from c.", "The remaining notes are on the crystal's structure and ground state.", "The crystal's relaxation began in space group P-1 with 11 atoms in the primitive cell, and ended within 0.03 Å of the higher symmetry of space group C2/m."]}, "run_times": {"this_property": ["r²SCAN single point with independent-particle optics (11 atoms, 210 k-points, 105-point k-mesh for the optics, 187 bands, k·p interpolation between the k-points): 54 s on 16 vCPUs (AMD EPYC)."]}}